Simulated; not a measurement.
{"formula": "SrCa2LaRu", "space_group": "P4/mmm", "property": "magnetic moments under pressure", "method": {"name": "r²SCAN, from cells of slightly less and more volume with the shape and atoms relaxed, at 0 K", "program": "dft", "known_error": "In our tests of r²SCAN on three strongly magnetic metals, the net moment's fall with pressure was within 12% of the measured one in two of them, but three times too small in YFe₂, and in 29 crystals whose d ln m/d ln V was 1 or more, another meta-GGA found no magnetic order in half, and typically differed by a factor of two in the rest."}, "caution": "The crystal's structure or ground state is in some doubt; see the notes after the results.", "values": {"log_moment_slope_with_log_volume": 4.39, "hydrostatic_bulk_modulus_GPa": 27.9}, "structure": {"cell": {"a": 5.916, "c": 5.208}, "sites": [["Sr", "1a", 0, 0, 0], ["Ca", "2e", 0, 0.5, 0.5], ["La", "1c", 0.5, 0.5, 0], ["Ru", "1d", 0.5, 0.5, 0.5]], "relaxed_in": "r²SCAN", "starting_structure": "a calculated one from the Alexandria database"}, "ground_state": {"method": "r²SCAN", "program": "dft", "energy_above_hull_meV_per_atom": 80, "magnetic_order": "ferromagnetic"}, "notes_on_the_results": {"notes": ["With 2% less and more volume (steps of 0.02 in ln V), and the shape and atoms relaxed, in the same magnetic order, the pressure changes by +0.58 and −0.54 GPa, which is a bulk modulus of 27.9 GPa. Each 1% of volume changes a by 0.44% and c by 0.12%.", "The integral of the spin density's size, which is 0.24 μB per atom, changes by −9.80% when squeezed and by +7.77% when stretched, so d ln m/d ln V is 4.39. The net moment changes by −0.047 and +0.030 μB per formula unit.", "The remaining notes are on the crystal's structure and ground state.", "DFT often gives a metal weak moments that the real one lacks, so this one's may not be real."]}, "run_times": {"this_property": ["r²SCAN relaxation in a fixed cell, 5 runs (5 atoms, 490 k-points, spin-polarised, 1 step): 19 to 41 s each on 16 vCPUs (Intel Xeon), summing to 2.2 min."]}}